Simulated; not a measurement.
{"formula": "ICl", "space_group": "P2_1/c", "property": "relaxed structure and ground state", "method": {"name": "HSEsol", "program": "dft", "in_general": "The crystal is relaxed with density functional theory in a plane-wave PAW code, using HSEsol, a hybrid of PBEsol with a quarter of exact exchange at short range, with spin. DFT starts from a learned potential's guess (PET-MAD or PET-OMat) where that lies near the starting structure, and from the starting structure too where the guess goes far. A few collinear magnetic orders are tried wherever a moment survives, and the relaxation keeps the starting symmetry unless such an order lowers it. All this is at 0 K, for perfectly ordered crystals, without zero-point energy, spin–orbit coupling, a Hubbard U or long-range dispersion forces. Here r²SCAN relaxes each crystal first and searches its magnetic orders. HSEsol then relaxes it again on a coarser k-mesh, and its energy is corrected to the usual mesh by the change that r²SCAN shows between the two. In HSE06, where we tested it, that leaves an error of about 2 meV per atom in an insulator, and up to 20 in a metal. Where both functionals give a crystal no moments and a gap of over 0.15 eV, and r²SCAN shows that the coarser mesh displaces its structure, that is corrected in the same way.", "caveats": ["HSEsol keeps HSE06's screening length, which HSE06's authors chose partly by its agreement with 13 solids' measured band gaps, and this crystal may have been among them."]}, "values": {"volume_Å3_per_atom": 36.64, "density_g_per_cm3": 3.68, "formation_energy_eV_per_atom": -0.162, "band_gap_eV": 2.87, "least_direct_gap_eV": 2.98, "magnetic_order": "none"}, "structure": {"cell": {"a": 12.709, "b": 4.342, "c": 11.649, "beta": 114.22}, "sites": [["I", "4e", 0.1795, 0.1455, 0.1061], ["I", "4e", 0.2838, 0.5785, 0.8621], ["Cl", "4e", 0.0931, 0.159, 0.3843], ["Cl", "4e", 0.4472, 0.7226, 0.3403]], "relaxed_in": "HSEsol", "starting_structure": "a measured one from the Crystallography Open Database", "before_relaxation": {"space_group": "P2_1/c", "cell": {"a": 12.357, "b": 4.38, "c": 11.9, "beta": 117.45}, "sites": [["I", "4e", 0.179, 0.134, 0.091], ["I", "4e", 0.297, 0.632, 0.861], ["Cl", "4e", 0.084, 0.152, 0.378], ["Cl", "4e", 0.462, 0.642, 0.342]]}}, "measured": ["Measured at an unlisted temperature: a = 12.357 Å, b = 4.380 Å, c = 11.900 Å and β = 117.45° (Wyckoff, Crystal Structures, volume 1, 1963; COD 9008992). The relaxed volume is 2.6% larger. In the measured cell, the relaxed fractional coordinates put the farthest atom 0.39 Å from its measured place."], "notes_on_the_results": {"notes": ["Relaxed ICl: space group P2_1/c, 16 atoms in the primitive cell, 36.64 Å³ per atom, 3.68 g/cm³", "Neighbours: I1 has 1 Cl at 2.51 Å and 1 I at 2.89 Å (Cl–I–I 179°). I2 has 2 Cl at 2.36 and 2.74 Å and 1 I at 2.89 Å. Cl1 has 2 I at 2.51 and 2.74 Å (101° apart). Cl2 has 1 I at 2.36 Å.", "The strongest bonds, judged by their lengths, form chains, and the shortest contact between those is Cl–Cl at 3.64 Å.", "DFT ends in this structure both from the starting structure and from a learned potential's guess. Those two relaxations were in r²SCAN, from whose result HSEsol went on.", "Formation energy: −0.162 eV per atom, from solid I₂ (space group Cmce) and Cl₂ molecules.", "Magnetism: no moments.", "r²SCAN had relaxed the crystal to 37.33 Å³ per atom.", "Band gap (HSEsol): 2.87 eV, indirect, from the zone-boundary point k = (0.5, 0, 0) to a point near k = (0.43, 0, −0.54). At their nearest, the two edges' k-points lie 0.26 Å⁻¹ apart. The least direct gap is 2.98 eV, at a point near k = (0.52, 0, −0.31). On this structure r²SCAN's gap is 2.16 eV, and its least direct gap is 2.27 eV. Here k is in the reciprocal axes of the conventional cell."]}, "run_times": {"this_calculation": ["r²SCAN single point, 3 runs (16 atoms): from 8 s (15 k-points) to 17 s (24 k-points, spin-polarised) on 4 vCPUs (AMD EPYC), summing to 40 s.", "r²SCAN single point (16 atoms, 72 k-points): 27 s on 16 vCPUs (Intel Xeon).", "r²SCAN relaxation, 4 runs (16 atoms): from 8 s (15 k-points, 6 steps) to 20 s (18 k-points, 12 steps) on 16 vCPUs (AMD EPYC), summing to 56 s.", "HSEsol relaxation (16 atoms, 15 k-points, 8 steps): 41 min on 16 vCPUs (Intel Xeon).", "r²SCAN single point with band energies, 3 runs (16 atoms, 18 k-points): from 7 s (bands at 23 k-points) to 12 s (bands at 62 k-points) on 16 vCPUs (AMD EPYC), summing to 26 s.", "HSEsol single point with band energies (16 atoms, 18 k-points, bands at 3 k-points): 86 s on 32 vCPUs (AMD EPYC).", "Together these used 12 vCPU-hours."]}}